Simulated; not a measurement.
{"formula": "LaGaO3", "space_group": "Pnma", "property": "barrier to an ion's migration", "of": {"ion": "O", "charge": -2, "mechanism": "vacancy", "path": "the easiest"}, "method": {"name": "HSE06 in a supercell, on paths from nudged elastic bands in the learned potential PET-MAD", "program": "The DFT code, with UPET 0.3.1 and ASE 3.30 for the paths", "known_error": "In our tests on 21 barriers of charged defects in insulators, nearly all of them vacancies, HSE06 missed the measured one by 0.16 eV on average and was too low in 17, where r²SCAN missed by 0.13 eV."}, "notes": ["The barrier is the least energy, above the lowest form of one isolated vacancy, at which the hops that were found join into an endless path. The energy to make the vacancy, its binding to other defects, and zero-point motion are left out.", "The supercell has 80 atoms and repeats every 11.0 Å, with the crystal's lattice held. The vacancy is made by removing O²⁻, against a uniform background charge, so no polaron goes with it. The lattice is r²SCAN's, and HSE06's own could give another barrier. The potential has no notion of charge, so its own energies may be those of another charge.", "The potential's own figures and the size corrections come from structures that the learned potential PET-MAD relaxed and DFT didn't. The potential was trained on r²SCAN, and has no notion of charge.", "Each energy has its own size correction, for the strain between the defect and its periodic copies, which the potential finds in a cell of 320 atoms. By a sum over point charges, the charge's interaction with its copies makes the barrier too high by about 0.5 eV divided by the static permittivity, which wasn't calculated.", "HSE06 samples the supercell's whole zone with one special k-point.", "The limiting hop is that of DFT's path, and needn't be the one that sets the potential's own barrier.", "An element's sites are numbered in the order in which the structure lists them.", "The search follows a limited number of forms and hops, and can miss a lower path.", "Fixed settings of the search for hops, unless a run says otherwise: BFGS relaxes the defect's forms to 0.015 eV/Å or for 150 steps, whichever comes first. Each hop is first relaxed halfway along, in up to 5 of the roomiest ways past the atoms in between. Only hops that may bear on a barrier, and a few more, get a band, by one of those ways. Another way gets one only if its middle lies below that band's top, so a lower way can be missed. A band starts with 5 to 9 images between its ends, and has springs of 1 eV/Å² and the improved tangent. FIRE moves it to 0.3 eV/Å or for 25 steps, and then, with its top image climbing and looser limits for the others, to 0.04 eV/Å or for 80 steps. A band that passes a resting place is split there. A top image that hasn't settled is then moved on its own, by BFGS. A hop is given up if its ends relax to other places, if over 0.12 eV/Å is left on its top image, or if an atom jumps over 2.2 Å between images. In a larger cell BFGS relaxes each form and saddle to 0.01 eV/Å or for 110 steps, with a saddle kept from moving along its unstable mode, or along its band if none is found. It counts as lost there if its fastest atom's distance to one of its 4 nearest neighbours changes by over 0.3 Å. Any band still running 120 minutes into the search is stopped, and so is any relaxation at 180 minutes.", "Fixed settings of the denser bands in PET-MAD: up to 12 hops that still have no saddle, and may decide the easiest path or the barrier that was asked for, get such bands from two starts, and keep the lower. Those have 7 to 35 images between their ends, whatever number the run has set, and springs of 5 eV/Å². FIRE moves them whole for up to 250 steps, and only then do their top images climb, by BFGS. They are given up 220 minutes into the search, and in this potential the search's other two limits on time are 180 minutes longer than usual.", "Fixed settings of DFT's correction of a hop: it takes up to 10 quasi-Newton steps, which start from the potential's force constants and move no atom over 0.2 Å. They end once the next is predicted to change the energy by under 0.02 eV, or 0.06 after the last that is allowed, and that change is added. A saddle whose first forces reach 0.15 eV/Å (rms) is also tested by a step off it, if any step is left. HSE06 takes its own such steps after the semilocal functional's, from that one's geometry and force constants wherever it has settled the cell.", "The remaining notes are on the crystal's structure and ground state.", "The gap in r²SCAN is typically 20 to 30% too narrow, by our tests."], "caution": "Some of these results are doubtful; see the notes after them.", "structure": {"cell": {"a": 5.501, "b": 7.782, "c": 5.523}, "sites": [["La", "4c", 0.0203, 0.25, 0.4947], ["Ga", "4a", 0, 0, 0], ["O", "4c", -0.0086, 0.25, 0.9307], ["O", "8d", 0.2262, 0.5371, 0.7267]], "relaxed_in": "r²SCAN", "starting_structure": "a measured one from the Crystallography Open Database"}, "values": {"barrier_eV": 0.35, "path_crosses_the_crystal": "along c", "hops_calculated_in_DFT": [{"between": "O2 and O2", "length_Å": 2.83, "saddle_above_the_lowest_form_eV": 0.35}, {"between": "O2 and O2", "length_Å": 2.76, "direction": "in the ac plane", "saddle_above_the_lowest_form_eV": 0.44}], "energy_above_the_lowest_form_eV": {"O2": 0.0, "O1": 0.04}, "neighbours_of_the_moving_ion": {"at_the_limiting_saddle": "1 Ga at 1.81 Å and 2 La at 2.32 Å", "nearest_other_atom_there": "O at 2.74 Å", "nearest_Ga_there_had_they_not_moved": "1.66 Å", "nearest_Ga_when_it_is_on_its_lattice_site": "2 at 1.98 Å"}, "size_correction_in_the_barrier_eV": 0.06, "by_the_learned_potential_alone": {"barrier_eV": 0.44, "energies_along_the_limiting_hop_without_size_correction_eV": [0.21, 0.23, 0.34, 0.06, 0.01, 0.25, 0.4, 0.21, 0.03, 0.08, 0.34, 0.25, 0.21], "limiting_hop_bows_by_Å": 0.3}}, "ground_state": {"method": "r²SCAN", "program": "dft", "energy_above_hull_meV_per_atom": 0, "magnetic_order": "none"}, "notes_on_the_results": {"notes": ["As the potential relaxes it, without DFT, the vacancy is lowest at O2. It is as low at O1.", "In the potential, and before any correction for the cell's size, the limiting hop has a resting place on the way, 0.39 eV below the saddle.", "For comparison, r²SCAN by the DFT code puts the limiting saddle 0.34 eV above the same form of the vacancy, with the same correction for the cell's size, where HSE06 has 0.35.", "On the vacancy as r²SCAN had relaxed it, HSE06 found forces of 0.07 eV/Å (rms), and took 5 steps, which moved atoms by up to 0.19 Å. On the saddle as r²SCAN had relaxed it, HSE06 found forces of 0.07 eV/Å (rms), and took 1 step, which moved atoms by up to 0.07 Å.", "Of 12 candidate hops, the potential has a finished band for 9. With no correction for the cell's size, it has the limiting hop's top at 0.40 eV. The lowest hops that this calculation left to the potential are one from O2 to O1, of 2.82 Å, with its top at 0.44 eV; one from O2 to O1, of 2.81 Å along ⟨221⟩, at 0.46 eV; one from O2 to O1, of 2.80 Å, at 0.57 eV. Those with no finished band include one from O2 to O2, of 3.31 Å along b, whose roughly relaxed middle lies at 1.88 eV.", "The limiting hop has another hump, at 0.34 eV in the potential, which DFT didn't calculate, so the barrier may be higher.", "HSE06's barrier was sought only for the easiest path. In the semilocal functional, the easiest path takes 0.34 eV, and joining hops into one network in all three directions takes 0.39 eV, by a calculation that rests partly on structures which only the potential relaxed.", "In the supercell the potential has 0.49 eV for the saddle that limits its own easiest path, and on the same structures, with no atom moved, a second potential, PET-OMat, has 0.55 eV."]}, "run_times": {"this_property": ["HSE06 single point, 13 runs: from 14 s (20 atoms, 18 k-points) to 46 s (79 atoms, 1 k-point, charged cell) on 16 vCPUs (AMD EPYC), summing to 8.4 min.", "r²SCAN single point, 2 runs: 7 s (20 atoms, 18 k-points) and 21 s (79 atoms, 1 k-point, charged cell) on 4 vCPUs (AMD EPYC).", "The learned potential PET-MAD, relaxations and nudged elastic bands for a vacancy's hops, then single points of the smaller cell in PET-OMat (79 atoms, at least 9 paths, minima and saddles relaxed again with 319 atoms): 17 min on 16 vCPUs (Intel Xeon).", "The learned potential PET-MAD, finite-difference Hessian to precondition DFT's steps, 4 runs (79 atoms): 70 to 98 s each on 4 vCPUs, summing to 5.3 min.", "r²SCAN single point, 7 runs (79 atoms, 1 k-point, charged cell): 15 to 27 s each on 4 vCPUs (AMD EPYC), summing to 2.7 min.", "Together these used 7.3 vCPU-hours."]}}